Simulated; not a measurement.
{"formula": "HfCu2Zn", "space_group": "Fm-3m", "property": "Bader charges", "method": {"name": "r²SCAN, with Bader's analysis of the density", "program": "our DFT code", "known_error": "In our tests on over 100 crystals, our DFT code's and VASP's mean charges of an element differed by 0.01 e in the median, and by about 0.3 e at most, in perchlorates, where our DFT code's match a calculation with all the electrons."}, "notes": ["A Bader charge is not an oxidation state: in a salt it's usually smaller, and in an alloy it also counts how the atoms share the space.", "Our own script averages the atoms' charges, and gives any maximum of the density on a bond between two like atoms of a non-metal or metalloid to those atoms.", "Electrons between the atoms, as in an electride, count as an atom's unless the density has a maximum there.", "The values leave out spin–orbit coupling."], "values": {"mean_charges_e": {"Hf": 1.54, "Cu": -0.72, "Zn": -0.11}, "mean_basin_volumes_Å3": {"Hf": 13.5, "Cu": 14.9, "Zn": 13.8}}, "structure": {"cell": {"a": 6.117}, "sites": [["Hf", "4a", 0, 0, 0], ["Cu", "8c", 0.25, 0.25, 0.25], ["Zn", "4b", 0.5, 0.5, 0.5]], "relaxed_in": "r²SCAN", "starting_structure": "a calculated one from the Materials Project"}, "ground_state": {"method": "r²SCAN", "program": "our DFT code", "energy_above_hull_meV_per_atom": 0, "magnetic_order": "none"}, "run_times": {"this_property": ["Our DFT code, r²SCAN single point with Bader charges (4 atoms, 15×15×15 k-mesh): 12 s on 4 vCPUs (AMD EPYC)."]}}